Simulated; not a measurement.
{"title": "A matched pair for the selective deposition of HfO₂: HfCl₄, with SiMe₃(NMe₂) as the inhibitor, on Ru(10-10) and on SiO₂", "precursor": "HfCl₄ [hafnium tetrachloride]", "inhibitor": "SiMe₃(NMe₂) [(dimethylamino)trimethylsilane]", "co-reactant": "H₂O [water]", "series": ["Selective deposition: HfCl₄ [hafnium tetrachloride], after SiMe₃(NMe₂) [(dimethylamino)trimethylsilane], on two surfaces. The first is each member in turn, and the second is amorphous SiO₂ with 4.1 OH per nm²"], "method": "Plane-wave PAW DFT, on periodic slabs. Learned potentials quenched any glass and proposed the poses and paths, and r²SCAN+rVV10 refined the lowest, so it gives the structures, bond lengths and charges. The other functionals' energies are single points on those structures, with hybrids only where the slab has a gap. A lower pose or path may exist, and only a few sorts of first reaction were searched. On a layer those were up to three sorts at what is left of the surface, and one attack on the inhibitor.", "known_errors": "Such calculations failed our test of whether they predict a measured selectivity. A kinetic rule, which we fixed beforehand, turned their energies into a call of growth on one surface, on the other, or with no selectivity. It was right for 22 of 50 published cases (44%), where always saying “no selectivity” is right for 25. Of the 25 selective cases it got 6 and had 3 backwards, and it called 9 of the other 25 selective. Where all the functionals agreed it was right for 19 of 38. On 24 further cases it got 11, as does that same guess. This tests the slabs, the energies and that rule together, and says nothing of any one energy's accuracy. The simpler comparisons of rates that are given here weren't tested themselves, and neither they nor the methods' agreement should be read as a forecast of whether or where a film grows. Each surface is one small, ideal patch, which is taken to stay as it is. A rate is that of the most reactive site that was found, however scarce, so a face with few such sites can seem as reactive as one with many. Steps, grain boundaries, dirt, later reactions, the precursor's decomposition in the gas and the growth of nuclei are left out, so a ratio of first steps' rates isn't a film's selectivity. This method's transition states missed our check against measurements: r²SCAN+rVV10 put 18 of 19, mostly of small molecules on silicon and metals, lower against the gas than experiments do, and was off by 0.38 eV on average (76% of their mean size, or 3.7 decades in a rate at 250 °C), and rev-vdW-DF2 by 0.30 eV (59%). A second check judged r²SCAN+rVV10's mean errors by pass marks that we fixed beforehand. Its measurements are mostly of small molecules, and its desorptions mostly of weakly bound ones, near 200 K. The 55 free-energy barriers to desorption from metals were 22% off, mostly too high, which passes, but is no better than guessing one value for all (rev-vdW-DF2 was 30% off, mostly too low, and misses). Without Au and Ag r²SCAN+rVV10's error is 32%, which would miss. The 31 on bare oxides and graphite were 18% off, which passes (rev-vdW-DF2 was 29% off, and misses). The 20 prefactors of desorption were 1.5 decades off, mostly too high, which only just passes, but is no better than guessing one value for all. The 16 free-energy barriers to a first reaction on metals were 26% off, mostly too low, which misses (rev-vdW-DF2 was 26% off, mostly too low, and misses). The 14 free-energy barriers to a layer's decomposition on metals were 51% off, mostly too high, which misses, and is no better than guessing one value for all (rev-vdW-DF2 was 50% off, and misses). The worst was four times too high, in a perfect layer that left its fragments no free site, and 3 more layers gave no value. The 10 chances that a precursor reacts at a collision were 4.2 decades off, too high in 8, which misses, and is no better than guessing one value for all (rev-vdW-DF2 was 4.0 decades off, too high in 8, and misses). About half of those references are our estimates from the dose that saturates a face, whereas the calculation is for its best site. The 12 chances that H₂ or CH₄ reacts at a collision with a metal were 1.6 decades off, too high in 12, which passes (rev-vdW-DF2 was 1.0 decades off, too high in 10, and passes). The 43 full layers' densities were 27% off, which misses. On metals the outcome was right for 42 of 43 molecules that react on heating, and 18 of 27 that leave whole, which misses. Another 5 of its slowest cases hadn't ended. No rate was checked for a precursor of Mo, Ru or Hf, on a native oxide, or for any precursor on a layer. The SiO₂ slab isn't in its lowest form. The values here count from the slab as it was prepared, unless they say otherwise.", "definitions": "Energies are electronic ones, in eV, with no zero-point term. A binding energy, a top and a reaction energy count from the surface and the molecule apart, and are negative where they lie lower. A reaction's top is its highest saddle, or what stands in for one, and its products may lie higher still. Its barrier is that top above the whole molecule's bound state, as it's given. No barrier was searched between that state and the gas or a path's start, so the desorption barrier is taken as the binding's size. A reaction's values are those of the site where its path was followed, and its product may lie lower at another. A table of the fastest reaction's rates takes each method's own fastest at each temperature. But on a layer each reaction's way in from the gas was followed too, and gives the top where it's the harder step. A layer's loss counts from the intact layer, with any co-reactant apart. It's that of one of the better-held molecules, so a weaker one may go sooner, and the last ones later. A method that has no value for it is given r²SCAN+rVV10's in the fates. Those and the uptakes are a freshly dosed layer's, before any co-reactant. A star marks what is bound to the surface, and ·H a molecule or ligand that has taken up a hydrogen.", "rates": {"about": "Rates are by transition-state theory, from each named method's energies on r²SCAN+rVV10's structures, with a value for each temperature. The spread is the range of the methods' logarithms. rev-vdW-DF2 and optB88-vdW are close kin, so their agreement shows little. Gases are ideal, with their translation, rigid rotation, symmetry number and spin. Calculated vibrations are r²SCAN+rVV10's harmonic ones, of the whole molecule and of the surface's light atoms that it engages. A small imaginary one counts as real, and any under 50 cm⁻¹ is raised to that. Vibrations from the clean face are r²SCAN+rVV10's harmonic ones for the same sort of state without the inhibitor, so they leave out any entropy that crowding takes. Estimated vibrations come from a rule of ours, which turns a gas's rigid motions into soft vibrations and is fitted to calculated ones, so their prefactors are only typical ones. On 919 calculated states, most of them outside that fit, it misses the free energy's thermal part by 12% on average (about 13-fold in a rate at 280 °C), and by far more with bulky ligands, so it's shifted to match a like calculated state where there is one. Every site is taken to cover 0.2 nm², to match the calculated one, to ignore its neighbours and to trap each molecule that strikes it while it's empty. Desorption follows from that by detailed balance. “At once” marks a constant over kT/h, about 10¹³ s⁻¹, where this theory fails and no spread is given. A reaction's rate is how fast an unreacted site is converted for good, if that were its only reaction. A product can fall back until its by-product leaves, or until a further step uses it up, which is assumed to take a second. Only the time that a site spends unreacted is counted, unless a reaction's note says otherwise, so a rate can exceed that step's. A layer's group that leaves as a molecule counts as lost only once it's in the gas. An H atom that splits off an arriving molecule on a metal is assumed not to return. The rate includes the wait for a molecule, so it can't exceed the collisions, and methods that all reach that limit may still differ on the barrier. Tunnelling, other conformers and a weakly bound molecule's free gliding are left out, so the spread isn't the whole error. These are single steps on an ideal face, and not rates of growth.", "celsius": [150, 250, 350], "pressures_Pa": {"inhibitor": 100, "co-reactant": 100}}, "surfaces": {"Ru(10-10)": {"is": "bare Ru(10-10)", "note": "In r²SCAN+rVV10 this slab is slightly lower with weak magnetic moments, which are probably an artefact of the functional.", "work_function_eV": {"r²SCAN+rVV10": 4.86}}, "SiO₂": {"is": "amorphous SiO₂ with 4.1 OH per nm²", "note": "This is one patch of 1.5 nm² of one glass, whose sites differ from each other and from other patches'. It has strained small rings, and hollows about 5 Å deep.", "slab's_band_edges_from_the_vacuum_eV": {"r²SCAN+rVV10": {"highest_filled": -8.15, "lowest_empty": -1.93}, "HSE06-D3(BJ)": {"highest_filled": -9.09, "lowest_empty": -1.75}}}}, "precursor_on_the_clean_surfaces": {"Ru(10-10)": {"cell": "0.92 nm², 64 atoms before the gas, 3×3 k-points and 510 eV", "whole_molecule": {"held_by": "5 bonds between its Hf and the face's Ru and 4 bonds between its Cl and the face's Ru", "shortest_distances_Å": {"its Hf to the face's Ru": 2.56, "its Cl to the face's Ru": 2.43}, "its_most_stretched_bond": "Hf–Cl, by 9%", "bader_charge_of_the_bound_molecule_e": -0.34, "binding_energy_eV": {"r²SCAN+rVV10": -4.35, "rev-vdW-DF2": -3.94, "optB88-vdW": -3.86, "spread": "0.49 eV (11%)"}, "vibrations": "calculated", "desorption": {"log10_prefactor_per_second_at_250_C": 17.6, "log10_rate_constant_per_second": {"r²SCAN+rVV10": [-33.0, -23.3, -16.8], "rev-vdW-DF2": [-28.1, -19.3, -13.4], "optB88-vdW": [-27.2, -18.6, -12.8], "spread": [5.8, 4.7, 4.0]}}}, "fastest_reaction_by_r²SCAN+rVV10_at_250_C": {"equation": "HfCl₄ → HfCl₃* + Cl*", "doubts": ["Some of these results are doubtful; see the notes after them."], "sort": "scission of its Hf–Cl bond", "lengths_at_its_top_Å": {"Hf–Cl, parting": 3.27}, "bader_charge_of_the_gas's_atoms_at_its_end_e": -0.36, "reaction_energy_eV": {"r²SCAN+rVV10": -4.16, "rev-vdW-DF2": -3.79, "optB88-vdW": -3.69, "spread": "0.47 eV (11%)"}, "vibrations": "calculated", "log10_prefactor_per_second_at_250_C": 12.8, "notes_on_the_results": {"doubts": ["By r²SCAN+rVV10 at 250 °C its product mostly falls back, so its rate rests on the assumed further step, and would be higher if that is quicker, as when its parts move apart on the metal or one of them desorbs."]}}}, "SiO₂": {"cell": "1.45 nm², 101 atoms before the gas, 1×1 k-points and 540 eV", "whole_molecule": {"held_by": "2 bonds between its Hf and the face's O and 2 hydrogen bonds between its Cl and the face's H", "shortest_distances_Å": {"its Hf to the face's O": 2.32, "its Cl to the face's H": 2.36}, "its_most_stretched_bond": "Hf–Cl, by 6%", "bader_charge_of_the_bound_molecule_e": -0.04, "binding_energy_eV": {"r²SCAN+rVV10": -1.32, "rev-vdW-DF2": -1.03, "optB88-vdW": -1.28, "HSE06-D3(BJ)": -1.36, "ωB97M-V": -1.44, "spread": "0.41 eV (31%)"}, "vibrations": "calculated", "desorption": {"log10_prefactor_per_second_at_250_C": 17.4, "log10_rate_constant_per_second": {"r²SCAN+rVV10": [3.0, 5.7, 7.6], "rev-vdW-DF2": [6.4, 8.5, 9.9], "optB88-vdW": [3.5, 6.2, 8.0], "HSE06-D3(BJ)": [2.5, 5.4, 7.3], "ωB97M-V": [1.6, 4.6, 6.7], "spread": [4.8, 3.9, 3.2]}}}, "fastest_reaction_by_r²SCAN+rVV10_at_250_C": {"equation": "O–H* + HfCl₄ → O–HfCl₃* + HCl", "sort": "exchange of its Cl with the face's O–H", "lengths_at_its_top_Å": {"O–H, parting": 1.39, "H–Cl, forming": 1.43, "Hf–O, forming": 2.1}, "reaction_energy_with_the_by_product_in_the_gas_eV": {"r²SCAN+rVV10": -0.56, "rev-vdW-DF2": -0.43, "optB88-vdW": -0.59, "HSE06-D3(BJ)": -0.66, "ωB97M-V": -0.67, "spread": "0.24 eV (43%)"}, "desorption_barrier_of_the_by_product_eV": {"r²SCAN+rVV10": 0.5, "rev-vdW-DF2": 0.4, "optB88-vdW": 0.49, "HSE06-D3(BJ)": 0.43, "ωB97M-V": 0.49, "spread": "0.10 eV (20%)"}, "vibrations": "calculated", "log10_prefactor_per_second_at_250_C": 12.5}}}, "inhibitor_on_the_clean_surfaces": {"Ru(10-10)": {"cell": "0.92 nm², 64 atoms before the gas, 3×3 k-points and 510 eV", "whole_molecule": {"held_by": "1 bond between its N and the face's Ru", "shortest_distances_Å": {"its N to the face's Ru": 2.3}, "its_most_stretched_bond": "Si–N, by 5%", "bader_charge_of_the_bound_molecule_e": 0.03, "binding_energy_eV": {"r²SCAN+rVV10": -1.87, "rev-vdW-DF2": -1.58, "optB88-vdW": -1.63, "spread": "0.29 eV (16%)"}, "vibrations": "calculated", "desorption": {"log10_prefactor_per_second_at_250_C": 19.0, "log10_rate_constant_per_second": {"r²SCAN+rVV10": [-2.7, 1.5, 4.3], "rev-vdW-DF2": [0.7, 4.2, 6.6], "optB88-vdW": [0.2, 3.8, 6.2], "spread": [3.4, 2.7, 2.3]}}}, "fastest_reaction_by_r²SCAN+rVV10_at_250_C": {"equation": "SiMe₃(NMe₂) → C₅H₁₄NSi* + H*, by C–H scission", "doubts": ["Some of these results are doubtful; see the notes after them."], "sort": "scission of one of its C–H bonds", "lengths_at_its_top_Å": {"C–H, parting": 1.49}, "bader_charge_of_the_gas's_atoms_at_its_end_e": -0.53, "reaction_energy_eV": {"r²SCAN+rVV10": -2.36, "rev-vdW-DF2": -2.08, "optB88-vdW": -2.09, "spread": "0.28 eV (12%)"}, "vibrations": "calculated", "log10_prefactor_per_second_at_250_C": 12.7, "notes_on_the_results": {"doubts": ["Its reaction energy is that of a lower form of the product, to which no way was calculated."]}}, "other_reactions": [{"equation": "SiMe₃(NMe₂) → SiMe₃* + NMe₂*", "r²SCAN+rVV10": {"reaction_energy_eV": -2.11}}]}, "SiO₂": {"cell": "1.45 nm², 101 atoms before the gas, 1×1 k-points and 540 eV", "whole_molecule": {"held_by": "1 hydrogen bond between its N and the face's H", "shortest_distances_Å": {"its N to the face's H": 1.61}, "its_most_stretched_bond": "Si–N, by 3%", "bader_charge_of_the_bound_molecule_e": 0.12, "binding_energy_eV": {"r²SCAN+rVV10": -1.08, "rev-vdW-DF2": -1.06, "optB88-vdW": -1.3, "HSE06-D3(BJ)": -1.18, "ωB97M-V": -1.06, "spread": "0.24 eV (22%)"}, "vibrations": "calculated", "desorption": {"log10_prefactor_per_second_at_250_C": 18.4, "log10_rate_constant_per_second": {"r²SCAN+rVV10": [6.5, 8.8, 10.3], "rev-vdW-DF2": [9.0, 10.5], "optB88-vdW": [4.0, 6.7, 8.6], "HSE06-D3(BJ)": [5.4, 9.6], "ωB97M-V": [6.9, 9.1, 10.6]}}}, "fastest_reaction_by_r²SCAN+rVV10_at_250_C": {"equation": "O–H* + SiMe₃(NMe₂) → O–SiMe₃* + HNMe₂", "doubts": ["Some of these results are doubtful; see the notes after them."], "sort": "exchange of its NMe₂ with the face's O–H", "lengths_at_its_top_Å": {"O–H, parting": 2.16, "H–N, forming": 1.02, "Si–O, forming": 1.93}, "reaction_energy_with_the_by_product_in_the_gas_eV": {"r²SCAN+rVV10": -0.99, "rev-vdW-DF2": -0.92, "optB88-vdW": -1.02, "HSE06-D3(BJ)": -1.01, "ωB97M-V": -1.0, "spread": "0.10 eV (10%)"}, "desorption_barrier_of_the_by_product_eV": {"r²SCAN+rVV10": 0.51, "rev-vdW-DF2": 0.47, "optB88-vdW": 0.66, "HSE06-D3(BJ)": 0.54, "ωB97M-V": 0.54, "spread": "0.19 eV (37%)"}, "vibrations": "calculated", "log10_prefactor_per_second_at_250_C": 12.1, "notes_on_the_results": {"doubts": ["An approximate top stands in for its transition state, so its rate is rough.", "Its top is a saddle that a separate search of ours found, and wasn't converged again here."]}}}}, "inhibitor_layers": {"Ru(10-10)": {"form": "a layer of SiC₅H₁₄N from SiMe₃(NMe₂), held by C–Ru and N–Ru bonds (SiMe₃(NMe₂) → SiC₅H₁₄N* + ½ H₂)", "doubts": ["Some of these results are doubtful; see the notes after them."], "molecules_in_the_cell": 2, "molecules_per_nm2": 2.2, "height_Å": 5.8, "bonds_to_the_face": {"C–Ru": {"for_each_molecule": 1.0, "mean_Å": 2.13}, "N–Ru": {"for_each_molecule": 0.5, "mean_Å": 2.24}}, "share_of_the_face_hidden_from_above": 0.79, "widest_opening_from_above_Å": 3.9, "widest_opening_with_one_missing_Å": 4.4, "energy_of_adding_the_first_eV": {"r²SCAN+rVV10": -1.75, "rev-vdW-DF2": -1.53, "optB88-vdW": -1.42, "spread": "0.33 eV (19%)"}, "loss_by_heat": {"equation": "C₅H₁₄NSi* → CH₂* + C₄H₁₂NSi*", "doubts": ["Only the scission of one of each molecule's Si–C bonds was searched. Its other bonds may part far sooner.", "Some of these results are doubtful; see the notes after them."], "reaction_energy_eV": {"r²SCAN+rVV10": -0.29, "rev-vdW-DF2": -0.29, "optB88-vdW": -0.24, "spread": "0.05 eV (17%)"}, "vibrations": "calculated and estimated", "log10_rate_of_crossing_its_top_per_molecule_per_second": {"r²SCAN+rVV10": [9.3, 9.9, 10.3], "rev-vdW-DF2": [9.8, 10.3, 10.6], "optB88-vdW": [9.2, 9.8, 10.3], "spread": [0.6, 0.5, 0.3]}, "notes_on_the_results": {"doubts": ["By r²SCAN+rVV10 at 250 °C its product mostly falls back, so its rate of crossing is an upper limit on its decomposing by this path.", "In C₅H₁₄NSi* → CH₂* + C₄H₁₂NSi* nothing was followed to the gas. Its products lie where the path ended, which may be far above their lowest places. So the molecule may decompose nearly as fast as it crosses that top."]}}, "notes_on_the_results": {"doubts": ["The program warned of the cell with 3 molecules (density in vacuum, unconfirmed state)."]}}, "SiO₂": {"form": "a layer of SiC₃H₉ from SiMe₃(NMe₂), held by Si–O bonds, in place of some of the face's H (SiMe₃(NMe₂) + H* → SiC₃H₉* + C₂H₇N)", "molecules_in_the_cell": 4, "molecules_per_nm2": 2.8, "height_Å": 3.1, "bonds_to_the_face": {"Si–O": {"for_each_molecule": 1.0, "mean_Å": 1.67}}, "share_of_the_face_hidden_from_above": 0.79, "widest_opening_from_above_Å": 3.2, "widest_opening_with_one_missing_Å": 5.1, "face's_protons_left_in_the_cell": {"O–H": 2}, "energy_of_adding_the_first_eV": {"r²SCAN+rVV10": -1.06, "rev-vdW-DF2": -0.97, "optB88-vdW": -1.11, "HSE06-D3(BJ)": -1.12, "ωB97M-V": -1.06, "spread": "0.15 eV (14%)"}, "loss_by_heat": {"equation": "C₃H₉OSi* + H* → C₃H₁₀OSi", "doubts": ["Some of these results are doubtful; see the notes after them."], "reaction_energy_with_the_by_product_in_the_gas_eV": {"r²SCAN+rVV10": 2.16, "rev-vdW-DF2": 1.95, "optB88-vdW": 2.21, "HSE06-D3(BJ)": 2.31, "ωB97M-V": 2.17, "spread": "0.36 eV (17%)"}, "vibrations": "calculated and estimated", "log10_rate_per_molecule_per_second": {"r²SCAN+rVV10": [-5.6, -1.4, 1.1], "rev-vdW-DF2": [-3.7, -0.4, 1.9], "optB88-vdW": [-6.0, -1.5, 1.2], "HSE06-D3(BJ)": [-7.2, -2.5, 0.2], "ωB97M-V": [-5.7, -1.7, 0.8], "spread": [3.5, 2.1, 1.7]}, "notes_on_the_results": {"doubts": ["Its top has no imaginary vibration among the atoms that were moved, so it's very flat, or needs more of the face to move.", "A path with a saddle 0.28 eV lower was passed over, for its poorer product or its other stages.", "The step C₃H₉OSi* + H* → C₃H₁₀OSi uses up a cell's 2 remaining acidic H, so by itself it can take at most 2 of its 4 molecules, and only thins the layer.", "The layer is crowded, in that its weakest molecule gains 0.4 eV less than a lone one in r²SCAN+rVV10. Any one molecule's loss can relieve that, so a fast loss may only thin the layer."]}}, "loss_by_H₂O": {"equation": "C₃H₉Si* + H₂O → C₃H₁₀OSi + H*", "doubts": ["Some of these results are doubtful; see the notes after them."], "reaction_energy_with_the_by_product_in_the_gas_eV": {"rev-vdW-DF2": 0.29, "optB88-vdW": 0.51, "HSE06-D3(BJ)": 0.46, "ωB97M-V": 0.45}, "vibrations": "calculated", "log10_rate_per_molecule_per_second": {"rev-vdW-DF2": [-12.5, -9.8], "HSE06-D3(BJ)": [-14.0, -11.0, -9.0], "ωB97M-V": [-13.4, -10.5, -8.6]}, "notes_on_the_results": {"doubts": ["The layer is crowded, in that its weakest molecule gains 0.4 eV less than a lone one in r²SCAN+rVV10. Any one molecule's loss can relieve that, so a fast loss may only thin the layer."]}}}}, "precursor_on_a_full_layer": {"Ru(10-10)": {"note": "These take the layer as given, though r²SCAN+rVV10 doesn't show it to stay at 150 or 250 or 350 °C.", "cell": "0.92 nm², with 106 atoms in the slab and its layer, 3×3 k-points and a cutoff of 510 eV", "whole_molecule": {"held_by": "bonding of its Hf to an inhibitor's N", "shortest_distances_Å": {"its Hf to an inhibitor's N": 2.38}, "height_of_its_Hf_above_the_undisturbed_layer's_highest_heavy_atom_Å": 0.6, "bader_charge_of_the_bound_molecule_e": -0.12, "binding_energy_eV": {"r²SCAN+rVV10": -0.94, "rev-vdW-DF2": -0.71, "optB88-vdW": -0.92, "spread": "0.23 eV (24%)"}, "vibrations": "estimated", "desorption": {"log10_prefactor_per_second_at_250_C": 17.9, "log10_rate_constant_per_second": {"r²SCAN+rVV10": [7.4, 9.4, 10.7], "rev-vdW-DF2": [10.1, 11.6, 12.6], "optB88-vdW": [7.6, 9.6, 10.9], "spread": [2.7, 2.2, 1.9]}}}, "notes_on_the_results": {"doubts": ["The whole precursor binds more strongly once it has entered between the inhibitors, which is listed as a reaction."]}}, "SiO₂": {"note": "These take the layer as given, though r²SCAN+rVV10 doesn't show it to stay at 350 °C.", "cell": "1.45 nm², with 149 atoms in the slab and its layer, 1×1 k-points and a cutoff of 540 eV", "whole_molecule": {"held_by": "no bond or hydrogen bond, going by distances", "shortest_distances_Å": {"its Hf to an inhibitor's C": 2.93}, "height_of_its_Hf_above_the_undisturbed_layer's_highest_heavy_atom_Å": 0.3, "bader_charge_of_the_bound_molecule_e": -0.02, "binding_energy_eV": {"r²SCAN+rVV10": -0.53, "rev-vdW-DF2": -0.39, "optB88-vdW": -0.66, "HSE06-D3(BJ)": -0.67, "ωB97M-V": -0.62, "spread": "0.28 eV (53%)"}, "vibrations": "estimated", "desorption": {"log10_prefactor_per_second_at_250_C": 16.5, "log10_rate_constant_per_second": {"r²SCAN+rVV10": [11.5, 12.5, 13.1], "rev-vdW-DF2": ["at once", "at once", "at once"], "optB88-vdW": [11.3, 12.1], "HSE06-D3(BJ)": [9.8, 11.1, 12.0], "ωB97M-V": [10.4, 11.6, 12.4]}}}, "fastest_reaction_by_r²SCAN+rVV10_at_250_C": {"equation": "O–H* + HfCl₄ → O–HfCl₃* + HCl", "doubts": ["Some of these results are doubtful; see the notes after them."], "sort": "exchange of its Cl with the face's O–H", "lengths_at_its_top_Å": {"O–H, parting": 1.55, "H–Cl, forming": 1.36, "Hf–O, forming": 2.05}, "vibrations": "calculated and from the clean face and estimated", "log10_prefactor_per_second_at_250_C": 11.6, "notes_on_the_results": {"doubts": ["Its product is a lower form that another search met, perhaps at another place, and no path to that form was searched."]}}, "other_reactions": [{"equation": "O–[C₃H₉Si]* + HfCl₄ → O–HfCl₃* + [C₃H₉Si]Cl, where the inhibitor's group is in square brackets", "doubts": ["Some of these results are doubtful; see the notes after them."], "notes_on_the_results": {"doubts": ["Its saddle wasn't followed down to the reactants and the products.", "Its product is a lower form that another search met, perhaps at another place, and no path to that form was searched."]}}]}}, "precursor_on_a_layer_with_one_molecule_missing": {"Ru(10-10)": {"note": "These take the layer as given, though r²SCAN+rVV10 doesn't show it to stay at 150 or 250 or 350 °C.", "cell": "0.92 nm², with 85 atoms in the slab and its layer, 3×3 k-points and a cutoff of 510 eV", "not_searched": ["No further reaction was searched, since in the learned potential the precursor reacts freely with the face itself."], "whole_molecule": {"held_by": "bonding of its Hf to the face's Ru and bonding of its Cl to the face's Ru", "shortest_distances_Å": {"its Hf to the face's Ru": 2.78}, "height_of_its_Hf_above_the_undisturbed_layer's_highest_heavy_atom_Å": -3.0, "bader_charge_of_the_bound_molecule_e": -0.37, "binding_energy_eV": {"r²SCAN+rVV10": -3.61, "rev-vdW-DF2": -3.23, "optB88-vdW": -3.18, "spread": "0.43 eV (12%)"}, "vibrations": "estimated", "desorption": {"log10_prefactor_per_second_at_250_C": 17.9, "log10_rate_constant_per_second": {"r²SCAN+rVV10": [-24.4, -16.3, -10.8], "rev-vdW-DF2": [-19.9, -12.7, -7.8], "optB88-vdW": [-19.2, -12.1, -7.3], "spread": [5.2, 4.2, 3.5]}}}, "fastest_reaction_by_r²SCAN+rVV10_at_250_C": {"equation": "HfCl₄ → HfCl₃* + Cl*", "doubts": ["Some of these results are doubtful; see the notes after them."], "sort": "scission of its Hf–Cl bond", "lengths_at_its_top_Å": {"Hf–Cl, parting": 3.14}, "reaction_energy_eV": {"r²SCAN+rVV10": -3.66, "rev-vdW-DF2": -3.26, "optB88-vdW": -3.18, "spread": "0.48 eV (13%)"}, "vibrations": "from the clean face and estimated", "log10_prefactor_per_second_at_250_C": 13.1, "notes_on_the_results": {"doubts": ["By r²SCAN+rVV10 at 250 °C its product mostly falls back, so its rate rests on the assumed further step, and would be higher if that is quicker, as when its parts move apart on the metal or one of them desorbs."]}}}, "SiO₂": {"note": "These take the layer as given, though r²SCAN+rVV10 doesn't show it to stay at 350 °C.", "cell": "1.45 nm², with 137 atoms in the slab and its layer, 1×1 k-points and a cutoff of 540 eV", "whole_molecule": {"held_by": "bonding of its Hf to the face's O", "shortest_distances_Å": {"its Hf to the face's O": 2.35}, "height_of_its_Hf_above_the_undisturbed_layer's_highest_heavy_atom_Å": -0.4, "bader_charge_of_the_bound_molecule_e": -0.06, "binding_energy_eV": {"r²SCAN+rVV10": -0.91, "rev-vdW-DF2": -0.67, "optB88-vdW": -0.95, "HSE06-D3(BJ)": -0.96, "ωB97M-V": -1.04, "spread": "0.37 eV (41%)"}, "vibrations": "estimated", "desorption": {"log10_prefactor_per_second_at_250_C": 17.4, "log10_rate_constant_per_second": {"r²SCAN+rVV10": [6.4, 8.5, 9.9], "rev-vdW-DF2": [9.2, 10.8, 11.9], "optB88-vdW": [5.9, 8.1, 9.6], "HSE06-D3(BJ)": [5.8, 8.0], "ωB97M-V": [4.8, 7.2, 8.8]}}}, "fastest_reaction_by_r²SCAN+rVV10_at_250_C": {"equation": "O–H* + HfCl₄ → O–HfCl₃* + HCl", "sort": "exchange of its Cl with the face's O–H", "lengths_at_its_top_Å": {"O–H, parting": 1.37, "H–Cl, forming": 1.45, "Hf–O, forming": 2.12}, "desorption_barrier_of_the_by_product_eV": {"r²SCAN+rVV10": 0.49, "rev-vdW-DF2": 0.39, "optB88-vdW": 0.46, "HSE06-D3(BJ)": 0.42, "ωB97M-V": 0.45, "spread": "0.10 eV (20%)"}, "vibrations": "calculated and from the clean face and estimated", "log10_prefactor_per_second_at_250_C": 13.1}, "other_reactions": [{"equation": "O–[C₃H₉Si]* + HfCl₄ → O–HfCl₃* + [C₃H₉Si]Cl, where the inhibitor's group is in square brackets"}]}}, "comparison": {"about": "These are calculated steps on ideal slabs, and no forecast of whether or where a film grows, even where the methods agree. A rule that we built on such steps called 22 of 50 published cases of selective deposition rightly (44%), where always saying “no selectivity” gets 25. What follows comes from the same states as the rates above. The precursor's uptake is how often an empty site gains it for at least a second. Where the bound molecule stays that long, every collision is assumed to count, less any that a calculated saddle before that state turns back. Otherwise it's the collisions times the chance of its likeliest reaction that leaves its central atom there. It has a range where a product can fall back or carry that atom off, or where the whole molecule, if it ignored its neighbours, would fill most sites but leaves within a second, as the further step that uses that state up takes a second or no time. Where r²SCAN+rVV10 has a by-product leave within that second, its calculated exit is the further step, and gives no range. By our own criterion the inhibitor stays where a lone molecule takes the layer's form within 100 s at 100 Pa, and then can't return to the gas within a second. A form that loses an H to a metal, or an acidic one to a bare metallic nitride's N or a metal's adsorbed O (whose hop to the metal is assumed), stays instead unless it's over 0.2 eV uphill in free energy, with that H adsorbed or gone as H₂ at 0.1 Pa, and always where we lack the H's energy. The layer is then taken to be complete, unless heat removes one of its molecules, or takes one over the top of a scission on a metal (other than a β hydrogen's), within a second, which may only thin it, and the precursor then has no rate. Nor has it where a form that wouldn't last crosses such a top, or loses one of two fragments other than H, sooner than it returns to the gas. Otherwise, where no form stays the surface is taken to be clean, though a few molecules may still break there, and where only another form does, whose layer wasn't calculated, the precursor has no rate. A layer is full by our own cut-off on what a further molecule gains, and a missing molecule's site is as it was before the inhibitor came. Further bonds, cross-links and reactions of a molecule's leftover ligands are left out, and only a few sorts of loss were searched. A form that has given off a by-product is assumed not to return, though on a hydroxylated oxide it might, by taking a neighbouring OH's proton.", "the_inhibitor's_fate": {"Ru(10-10)": {"note": "These leave out a possible way of decomposing, which wasn't searched.", "r²SCAN+rVV10": ["thins or decomposes", "thins or decomposes", "thins or decomposes"], "rev-vdW-DF2": ["thins or decomposes", "thins or decomposes", "thins or decomposes"], "optB88-vdW": ["thins or decomposes", "thins or decomposes", "thins or decomposes"]}, "SiO₂": {"r²SCAN+rVV10": ["stays", "stays", "is thinned by heat"], "rev-vdW-DF2": ["stays", "stays", "is thinned by heat"], "optB88-vdW": ["stays", "stays", "is thinned by heat"], "HSE06-D3(BJ)": ["stays", "stays", "is thinned by heat"], "ωB97M-V": ["stays", "stays", "is thinned by heat"]}}, "log10_of_the_precursor's_uptake_on_Ru(10-10)_over_that_on_SiO₂": {"without the inhibitor": {"r²SCAN+rVV10": [0.0, 0.0, 0.0], "rev-vdW-DF2": [0.1, 0.4, 1.0], "optB88-vdW": [0.0, 0.0, 0.1], "spread": [0.1, 0.4, 1.0]}}, "at_250_C": {"the inhibitor": "By r²SCAN+rVV10, on Ru(10-10) the inhibitor thins or decomposes, and on SiO₂ it stays. On Ru(10-10) heat breaks up a better-held molecule of the layer in very roughly 10^-10 s (C₅H₁₄NSi* → CH₂* + C₄H₁₂NSi*, -0.3 eV), though its fragments may rejoin. What that leaves can differ from the calculated gap. On SiO₂ the inhibitor's own barrier is rough, as its top is no saddle. On SiO₂ heat removes a better-held molecule of the layer in very roughly 10^1 s (C₃H₉OSi* + H* → C₃H₁₀OSi, +2.2 eV), but that uses up the acidic H, and so only thins it. What that leaves can differ from the calculated gap. On SiO₂ one more molecule would still lower the free energy, by about 0.5 eV. On SiO₂ our full layer is denser than most measured trimethylsilyl layers on silica, so a real one may block far less.", "without the inhibitor": "By r²SCAN+rVV10, on Ru(10-10) the precursor binds by 4.4 eV and stays, and is assumed to be taken up at every collision, which is an upper limit, as any barrier on its way in is left out. On SiO₂ the precursor is taken up by reacting (O–H* + HfCl₄ → O–HfCl₃* + HCl), at about 10^4 s⁻¹. Its calculated uptake is within tenfold on the two by all 3 methods. It's over 1 s⁻¹ on both by all 3 methods."}}, "run_times": {"about": "Measured hours of all the calculations that this pair draws on, most of which other records share. A card is a GPU.", "programs": ["dft", "dft", "PET-MAD-S 1.6.0", "simple-dftd3 1.7"], "r²SCAN+rVV10": {"core_hours": 2160.74}, "rev-vdW-DF2": {"core_hours": 95.09}, "optB88-vdW": {"core_hours": 99.56}, "HSE06-D3(BJ)": {"core_hours": 7.78, "card_hours": 0.2}, "ωB97M-V": {"core_hours": 23.59, "card_hours": 0.39}, "searches, and other runs": {"core_hours": 387.48, "card_hours": 0.19}}}